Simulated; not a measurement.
{"formula": "Ca2CuO3", "space_group": "Immm", "property": "the elastic constants, and the bulk, shear and Young's moduli", "method": {"name": "small strains, starting from the crystal as relaxed in r²SCAN+D3", "program": "our DFT code", "run_in": "r²SCAN+D3", "as_run": ["Our DFT code strained the relaxed crystal, in r²SCAN+D3."], "by_quantity": ["bulk modulus: r²SCAN+D3, Hill's mean"], "in_general": "The cell is strained slightly along each independent direction, its atoms are relaxed, and the elastic constants are read from the stresses, in the ground state's own method and magnetic order. The moduli are Hill's means for a dense polycrystal at 0 K. They say how a perfect crystal gives at first, and nothing of when it yields or breaks. Our DFT code, VASP or ABINIT gives the forces and stresses, and our own scripts fit the constants to them. Outside our DFT code they also relax the atoms, and they correct VASP's stress for its cutoff."}, "notes": ["Our DFT code strained the relaxed crystal, in r²SCAN+D3."], "structure": {"cell": {"a": 3.223, "b": 3.76, "c": 12.101}, "sites": [["Ca", "4i", 0, 0, 0.3503], ["Cu", "2a", 0, 0, 0], ["O", "2d", 0.5, 0, 0.5], ["O", "4i", 0, 0, 0.1605]], "relaxed_in": "r²SCAN+D3", "starting_structure": "a measured one from the Crystallography Open Database"}, "values": {"bulk_modulus_in_GPa": 129, "shear_modulus_in_GPa": 74, "Young's_modulus_in_GPa": 187}, "notes_on_the_results": {"notes": ["Elastic constants in GPa (atoms relaxed under strains of about 1%, x along a and y in the plane of a and b, averaged over magnetic domains): C₁₁ = 198, C₁₂ = 41.4, C₁₃ = 50.4, C₂₂ = 294, C₂₃ = 124, C₃₃ = 288, C₄₄ = 114, C₅₅ = 49.6, C₆₆ = 46.6.", "A polycrystal, by Hill's mean: bulk modulus 129 GPa, shear modulus 74.2 GPa, Young's modulus 187 GPa, Poisson's ratio 0.26."]}, "run_times": {"this_calculation": ["Our DFT code, r²SCAN+D3 relaxation in a fixed cell for the elastic constants, 9 runs (12 atoms, 135 k-points, spin-polarised): from 7 s (3 steps) to 42 s (4 steps) on 16 vCPUs, summing to 2.0 min."]}}